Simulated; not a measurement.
{"property": "capture of carriers at a defect's level", "host": "monoclinic ZrO₂", "formula": "ZrO2", "space_group": "P2_1/c", "defect": "Nb on a site of Zr", "symbol": "Nb_Zr", "level": "(0/-1)", "series": ["Capture at the levels of Nb_Zr in monoclinic ZrO₂", "Capture at the (0/-1) level of Nb_Zr in monoclinic ZrO₂, alone and with a neighbouring defect", "Capture at the (0/-1) level of defects on a site of Zr in monoclinic ZrO₂", "Capture at the (0/-1) level of Nb on a cation's site, in several hosts"], "method": "Every value is calculated by DFT, and not measured, in our plane-wave PAW DFT code. Each is under its method's name: the screened hybrid HSE06; DD-r²SCAN, which is r²SCAN with a share of 1/ε∞ = 0.206 of unscreened exact exchange; the middle-range hybrid HISS; or plain r²SCAN, whose gap is too narrow. The cell has 144 sites, on r²SCAN's lattice, with one mean-value k-point and smooth cutoffs centred on 510 eV (HSE06 and HISS) and 540 eV (DD-r²SCAN and r²SCAN). Each charge's start came from a search of many sites, shapes and spins in r²SCAN and HSE06, on an earlier build. HSE06 relaxed those starts. To find two states that a downhill path joins, one charge's structure is then given the other charge and relaxed. Each method relaxed both states at those spins, and followed each along the line through the minima, with closed shells kept unpolarised. Lower electronic states were searched for at both minima's structures, and not at the other points. The points take a looser SCF tolerance than the default, which moved a test's energy by under 0.2 meV. Where the carrier leaves its orbital on the defect, the difference of the two curves is extended as a straight line. Levels have Kumagai and Oba's correction (Phys. Rev. B 89, 195205), and count from that method's own band edges. The ions beyond the cell are added, as a second vibration that a point charge displaces, to the relaxation energies, Huang–Rhys factors, light, barriers and cross-sections. Cross-sections follow Alkauskas, Yan and Van de Walle (Phys. Rev. B 90, 075202), on each method's anharmonic curves. All take HSE06's electron–phonon coupling with the bands within 26 meV of the edge, uncorrected for the cell's charge, and a point charge's Sommerfeld factor at HSE06's harmonic mean mass. That analysis is by our own code. There is no spin–orbit coupling, dispersion term, vibrational entropy or narrowing of the gap by vibrations.", "lab_check": {"result": "This kind missed most of the marks that were set before it was compared with measurements. Only its levels passed. The figures are HSE06's, mostly for Si, Ge and GaN, and no gate oxide or silicon nitride was checked.", "levels": "Passed in HSE06 and DD-r²SCAN, and missed in the other two. 55 of 57 were found, and missed by 0.13 eV on average (10% of the gap), and by up to 0.67. DD-r²SCAN's missed by 0.13, HISS's by 0.18 and r²SCAN's by 0.28. Differences within a host missed by 0.14 eV, which is 90% of their mean size, though those over 0.2 eV had the right sign in 93% of pairs. The only three in oxides (Ga₂O₃ and ZnO) were all about 0.4 eV too shallow (34 to 71% of their depth). HSE06's gaps of GaN and AlN are 8% too narrow, and the other hybrids' 5 to 16% too wide. Oxides' gaps may be further off.", "relaxation_energies": "Missed. 20 were too large by 0.17 eV on average (53% of the measured mean), as an offset and not a factor, and the other hybrids' were larger still. In GaN about 0.07 eV of that comes from how the measured ones are defined. Changes within a host were good to 28%, and those over 0.1 eV had the right sign in 96% of pairs. Ten phonon energies were 37% too low, largely as they leave out the ions beyond the cell.", "light": "Missed. All 16 energies were too low, by 0.45 eV on average (17%; DD-r²SCAN's missed by 12% and HISS's by 11%) and by up to 1.3 in ZnO, though changes over 0.2 eV within a host all had the right sign. Ten widths in GaN were within 11% on average, but their order was unreliable.", "cross_sections": "Missed badly. 30 of 44 got a value. The 16 that release under three times their relaxation energy were off by a median factor of 10, and by up to 10⁵. The other 14 were off by a median factor of about 6,000, and by up to 10¹⁰ or more, nearly all too low, as were all 7 at attractive centres.", "barriers": "Missed. The cross-sections' own had a value for only 11, which missed by 0.02 eV on average, or as much as their size. Of the 16 classical barriers on the curves, 8 were under 0.1 eV, and the rest were 0.12 to 2.3 eV. So a high barrier or a small cross-section here doesn't show that the real capture is slow."}, "known_error": "A random sample, of 69 levels of 25 defects, was repeated in HSE06 in a cell about twice as large, at one k-point. In gaps over 2 eV the levels moved by 0.3% of the gap on average, the relaxation energies by 1.5% of their mean and the barriers by 5% of theirs. In narrower gaps those were 1.3%, 7% and 27%, the last mostly in a few cases. Cross-sections typically moved under twofold, but at worst by over 10⁵ (in Ge). By the later, fuller set of those repeats, about one in nine distances between the minima, and one in seven Huang–Rhys factors, moved by 10% or more. Searching 26 crossings in all coordinates changed their barriers by about 20% of their mean, and lowered 5 by over 0.1 eV. In a small cell, VASP's HSE06 repeated 172 sums of the two relaxation energies to 0.3% of their mean in the wider gaps, and to 0.5% in the narrower. In one more it ended in another electronic state, and was 55% higher. A barrier that rests on an extended curve is rough. Searching 61 defects again, with three times the random moves, found a lower state at 7 of their 183 stable charges (4%).", "definitions": "Q is the mass-weighted distance along the straight line from the higher charge's minimum (x = 0) to the lower's (x = 1). A charge's relaxation energy is its energy at the other's structure above its own minimum. Its phonon energy is from the cell's curvature along Q about that minimum, and its Huang–Rhys factor counts the phonons in its relaxation. A barrier on the curves is the least classical energy at which the two states meet, with the carrier at its band's edge. Tunnelling or a crossing off the line can make a real activation energy far lower, and a repulsive centre's field adds to it. Marcus's is (released − λ)²/4λ, for the mean relaxation energy λ, where the two are within twofold. A capture is inverted if it releases more than the final charge's relaxation energy. Light's energies are vertical ones, between the level and that band's edge. They're given where they lie in the gap and both charges keep the carrier on the defect, and don't show that it glows. A width is at half height, for a Gaussian. It takes one vibration along the line for all those in the cell, and so is narrower than they would give wherever soft and stiff ones both take part. A cross-section is for direct capture by many phonons alone, into one final structure, and is the coefficient over √(3kT/m), with the density-of-states mass. It leaves out capture through excited or hydrogen-like states, other vibrations, Auger capture and light, so a real one can be far larger. The carrier is taken to be in its band, though many oxides trap holes by themselves. A host's atom between the sites, with an empty site beside it, has sometimes just swung aside by about 1 Å, with its bonds whole. A small v is a vacancy.", "notes_with_values_in_HSE06_unless_they_name_another_method": ["In this host HSE06 traps a hole with no defect, about 0.18 eV from its band's edge. So a defect binds one only by as much as its level is deeper than that."], "band_gap_eV": {"HSE06": 5.29, "DD-r²SCAN": 6.01, "HISS": 6.14, "r²SCAN": 4.15}, "level_above_valence_band_eV": {"HSE06": 4.46, "DD-r²SCAN": 4.76, "HISS": 4.98, "r²SCAN": 3.71}, "distance_between_the_minima_u½Å": {"HSE06": 1.37, "DD-r²SCAN": 1.38, "HISS": 1.36, "r²SCAN": 1.22}, "longest_move_of_an_atom_Å": {"HSE06": 0.13, "DD-r²SCAN": 0.13, "HISS": 0.12, "r²SCAN": 0.1}, "part_of_each_relaxation_energy_from_ions_beyond_the_cell_eV": 0.27, "states": [{"charge": 0, "net_spin_μB": 1, "structure_in_HSE06": "One Nb lies on a 7-fold site of Zr, with 7 O at 2.00 to 2.28 Å.", "relaxation_energy_eV": {"HSE06": 0.88, "DD-r²SCAN": 0.93, "HISS": 1.0, "r²SCAN": 0.74}, "phonon_energy_meV": {"HSE06": 54, "DD-r²SCAN": 56, "HISS": 59, "r²SCAN": 52}, "Huang_Rhys_factor": {"HSE06": 15.0, "DD-r²SCAN": 15.0, "HISS": 15.0, "r²SCAN": 12.0}}, {"charge": -1, "net_spin_μB": 2, "structure_in_HSE06": "One Nb lies on a 7-fold site of Zr, with 7 O at 2.11 to 2.28 Å.", "relaxation_is_a_rough_one_from_an_extended_curve_in": "r²SCAN", "relaxation_energy_eV": {"HSE06": 0.83, "DD-r²SCAN": 0.9, "HISS": 0.98, "r²SCAN": 0.64}, "phonon_energy_meV": {"HSE06": 51, "DD-r²SCAN": 53, "HISS": 57, "r²SCAN": 48}, "Huang_Rhys_factor": {"HSE06": 14.0, "DD-r²SCAN": 15.0, "HISS": 16.0, "r²SCAN": 11.0}}], "electron_capture": {"reaction": "Nb_Zr(0) + e⁻ → Nb_Zr(-1)", "centre": "neutral", "energy_released_eV": {"HSE06": 0.83, "DD-r²SCAN": 1.25, "HISS": 1.15, "r²SCAN": 0.44}, "barrier_rests_on_an_extended_curve_in": "DD-r²SCAN, HISS and r²SCAN", "barrier_on_the_curves_eV": {"HSE06": 0.0, "DD-r²SCAN": 0.04, "HISS": 0.01, "r²SCAN": 0.02}, "Marcus's_barrier_eV": {"HSE06": 0.0, "DD-r²SCAN": 0.03, "HISS": 0.01, "r²SCAN": 0.02}, "emitted_light_eV": {"DD-r²SCAN": 0.35, "HISS": 0.17}, "absorbed_light_that_frees_the_carrier_eV": {"HSE06": 1.71, "DD-r²SCAN": 2.18, "HISS": 2.15, "r²SCAN": 1.19}, "direct_multiphonon_cross_section_at_300_K_cm²": {"HSE06": 5.4e-15, "DD-r²SCAN": 2.4e-15, "HISS": 4.1e-15, "r²SCAN": 2.5e-15}, "its_range_among_the_hybrids_in_decades": 0.4, "in_HSE06": {"coupling_eV_per_u½Å": 0.026, "coupling_taken_at": "Nb_Zr(-1)", "Sommerfeld_factor_at_300_K": 1.0, "coefficient_at_300_K_cm³_per_s": 3.6e-08, "cross_section_cm²": {"150 K": 8.1e-15, "450 K": 4e-15}, "its_activation_energy_near_300_K_eV": -0.02}}, "hole_capture": {"reaction": "Nb_Zr(-1) + h⁺ → Nb_Zr(0)", "centre": "attractive", "energy_released_eV": {"HSE06": 4.46, "DD-r²SCAN": 4.76, "HISS": 4.98, "r²SCAN": 3.71}, "barrier_rests_on_an_extended_curve_in": "HSE06, DD-r²SCAN, HISS and r²SCAN", "barrier_on_the_curves_eV": {"HSE06": "over 2.5", "DD-r²SCAN": "over 2.5", "HISS": "over 2.5", "r²SCAN": "over 2.5"}, "Marcus's_barrier_eV": {"HSE06": "over 2.5", "DD-r²SCAN": "over 2.5", "HISS": "over 2.5", "r²SCAN": "over 2.5"}, "emitted_light_eV": {"HSE06": 3.58, "DD-r²SCAN": 3.83, "HISS": 3.99, "r²SCAN": 2.97}, "its_width_at_0_K_eV": {"HSE06": 0.55, "DD-r²SCAN": 0.56, "HISS": 0.59, "r²SCAN": 0.52}, "absorbed_light_that_frees_the_carrier_eV": {"DD-r²SCAN": 5.66, "HISS": 5.96}, "doubts_on_the_cross_section": "In HSE06 the capture releases over three times its relaxation energy, where one vibration gives far too little, and other routes usually take over. An attractive centre often captures much faster through its hydrogen-like states.", "direct_multiphonon_cross_section_at_300_K_cm²": {"HSE06": "under 1e-24", "DD-r²SCAN": "under 1e-24", "HISS": "under 1e-24", "r²SCAN": "under 1e-24"}, "in_HSE06": {"coupling_eV_per_u½Å": 0.041, "coupling_taken_at": "Nb_Zr(0)", "Sommerfeld_factor_at_300_K": 13.0}}, "agreement_between_methods": {"the_level_lies": {"in the gap's upper half": "HSE06, DD-r²SCAN, HISS and r²SCAN"}, "the_lower_barrier_on_the_curves_is": {"the electron's": "HSE06, DD-r²SCAN, HISS and r²SCAN"}, "the_electron's_capture_is": {"not inverted": "HSE06 and r²SCAN", "inverted": "DD-r²SCAN and HISS"}, "the_hole's_capture_is": {"inverted": "HSE06, DD-r²SCAN, HISS and r²SCAN"}, "range_of_λ_among_the_hybrids_as_percent_of_its_mean": 14}, "atoms_in_HSE06": {"orbital_that_takes_the_carrier": "By Löwdin's projections at x = 0.5 and one k-point, which can make like atoms differ, it has 71% on Nb1 (mostly d), and 1% on the half of the atoms that is furthest from the defect.", "bonds_and_near_distances_that_change_most_Å_from_0_to_-1": ["O1–Nb1 1.999 → 2.135", "Zr3–O1 2.099 → 2.006", "O4–Nb1 2.124 → 2.213", "Zr2–O4 2.278 → 2.204", "O2–Nb1 2.041 → 2.110", "Zr1–O1 2.153 → 2.088"], "columns": "atom | place at x = 0, in Å from the defect's middle | move to x = 1, in Å | moments at x = 0 and 1, in μB | Bader charges likewise", "nearest_atoms": ["Nb1 | 0.00 0.00 0.00 | -0.05 -0.03 0.01 | 0.77 1.47 | 2.56 2.15", "O1 | 1.15 1.45 -0.75 | 0.05 0.06 -0.03 | 0.02 0.05 | -1.31 -1.32", "O2 | 1.64 -1.18 0.29 | 0.07 0.02 0.00 | 0.02 0.03 | -1.31 -1.32", "O3 | 0.73 0.64 1.84 | 0.02 0.04 0.02 | 0.01 0.02 | -1.31 -1.33", "O4 | -1.55 1.09 0.96 | -0.10 0.03 0.06 | 0.02 0.04 | -1.37 -1.39", "O5 | -0.64 -1.51 -1.41 | -0.05 -0.05 -0.06 | 0.03 0.04 | -1.37 -1.38", "O6 | -1.14 1.02 -1.65 | -0.05 0.02 -0.01 | 0.01 0.03 | -1.37 -1.39", "O7 | -1.11 -1.58 1.21 | -0.03 -0.04 0.00 | 0.01 0.03 | -1.38 -1.38", "Zr1 | 0.42 2.14 -2.65 | 0.02 -0.02 0.03 | 0.01 0.03 | 2.73 2.72", "Zr2 | -2.68 -0.47 2.19 | 0.01 0.01 0.00 | 0.01 0.02 | 2.73 2.73", "Zr3 | 2.89 2.59 -0.44 | -0.02 -0.01 -0.01 | 0.01 0.02 | 2.73 2.71"]}, "curves_in_HSE06": {"columns": "x | Q in u½Å | the cell's energy in eV above its own minimum, of Nb_Zr(0) | of Nb_Zr(-1). Brackets mark a point that the curve leaves out, as one charge's electrons are changing their state there or before it, and a dash one that wasn't obtained.", "points": ["-1.94 | -2.65 | 2.430 | –", "-1.42 | -1.95 | 1.400 | –", "-0.94 | -1.29 | 0.608 | –", "-0.47 | -0.64 | 0.146 | (1.025)", "0.00 | 0.00 | 0.000 | 0.563", "0.25 | 0.34 | 0.040 | 0.323", "0.50 | 0.69 | 0.159 | 0.145", "0.75 | 1.03 | 0.352 | 0.037", "1.00 | 1.37 | 0.615 | 0.000", "1.49 | 2.04 | 1.328 | 0.142", "2.01 | 2.75 | (2.350) | 0.600", "2.54 | 3.48 | – | 1.400", "3.10 | 4.24 | – | 2.600"]}, "host_crystal": {"primitive_cell_Å": ["5.1534 0.0000 -0.0098", "0.0000 5.2249 0.0000", "-0.8617 0.0000 5.2606"], "supercell_matrix": [[-1, -2, -1], [1, -2, 1], [-2, 1, 1]], "nearest_image_Å": 12.5, "means_over_directions_in_r²SCAN": {"optical_permittivity": 4.86, "static_permittivity": 20.1, "mean_longitudinal_optical_phonon_meV": 87}, "masses_of_one_band_and_valley_in_HSE06": {"electron": {"density_of_states": 3.1, "harmonic_mean": 1.4}, "hole": {"density_of_states": 3.3, "harmonic_mean": 2.6}}}, "run_times": ["HSE06 relaxation and search for lower electronic states in our DFT code, 3 runs (144 atoms): 30 to 42 s each on one H100.", "HSE06 in our DFT code: both charges' relaxations, the points of both curves, and the searches for lower electronic states (144 atoms): 243 s on one H100.", "HSE06 relaxation of the perfect supercell, and band edges in the primitive cell, in our DFT code (144 atoms): 16 s on one H200.", "HSE06 electron–phonon couplings with the band edges in our DFT code (144 atoms): 192 s on one H100.", "DD-r²SCAN in our DFT code: both charges' relaxations, the points of both curves, and the searches for lower electronic states (144 atoms): 295 s on one H100.", "DD-r²SCAN relaxation of the perfect supercell, and band edges in the primitive cell, in our DFT code (144 atoms): 24 s on one H200.", "HISS in our DFT code: both charges' relaxations, the points of both curves, and the searches for lower electronic states (144 atoms): 303 s on one H100.", "HISS relaxation of the perfect supercell, and band edges in the primitive cell, in our DFT code (144 atoms): 33 s on one H200.", "r²SCAN in our DFT code: both charges' relaxations, the points of both curves, and the searches for lower electronic states (144 atoms): 1,171 s on 32 vCPUs (AMD EPYC 9755).", "r²SCAN relaxation of the perfect supercell, and band edges in the primitive cell, in our DFT code (144 atoms): 12 s on 32 vCPUs (AMD EPYC)."]}